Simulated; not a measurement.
{"formula": "C16H15CdClN2O2S", "space_group": "P-1", "property": "surface energy and band edges", "of": {"face": "(1 0 -1)", "termination": "H, with H (out of CH2) at 0.23 Å, S at 0.52 Å, C at 0.70 Å, half a plane of C at 0.83 Å, H at 1.22 Å, CH (out of CH2) at 1.33 Å, CH at 1.48 Å and C at 1.77 Å beneath it as cut"}, "method": {"name": "r²SCAN+rVV10 on a slab, with HSE06 for the band edges that are marked so", "program": "dft", "known_error": "In our tests on ten faces, ionisation energies were on average 0.4 eV off in HSE06 and 0.8 in r²SCAN, and up to 1.1 and 1.7 too low (MgO), and seven faces' affinities 0.3 and 0.4 eV off on average, and up to 0.9 and 1.2; the surface energy is untested."}, "notes": ["Layers, chains or molecules can stay where the learned potential left them, with forces under the limit, so the outer atoms' moves are unsure.", "The cut isn't flat, but goes round some atoms.", "The cut breaks 1.5 Cd–S (2.73 Å) bonds per nm², besides 1.5 H–Cl (2.48 Å) contacts, for the two new faces together.", "The slab is bare and stoichiometric. A learned potential (PET-OMat) chose its cut and starting positions, from which r²SCAN+rVV10 relaxed it, with its middle held. A reconstruction may have been missed.", "The remaining notes are on the crystal's structure and ground state.", "The gap in r²SCAN+rVV10 is typically 20 to 30% too narrow, by our tests."], "caution": "Some of these results are doubtful; see the notes after them.", "structure": {"cell": {"a": 9.041, "b": 9.139, "c": 10.596, "alpha": 72.44, "beta": 78.63, "gamma": 83.79}, "sites": [["N", "2i", 0.143, 0.1251, 0.4588], ["N", "2i", 0.2141, 0.0309, 0.0307], ["H", "2i", 0.0141, 0.7173, 0.3321], ["H", "2i", 0.0375, 0.2197, 0.1371], ["H", "2i", 0.1351, 0.5784, -0.0282], ["H", "2i", 0.1786, 0.3979, 0.2128], ["H", "2i", 0.1634, 0.0827, 0.774], ["H", "2i", 0.1736, 0.4927, 0.3365], ["H", "2i", 0.2176, 0.0239, 0.1292], ["H", "2i", 0.3108, 0.5358, 0.188], ["H", "2i", 0.2666, 0.3158, 0.5892], ["H", "2i", 0.3154, 0.9308, 0.8824], ["H", "2i", 0.3795, 0.4787, 0.5145], ["H", "2i", 0.3177, 0.4581, 0.7321], ["H", "2i", 0.3297, 0.4591, 0.9625], ["H", "2i", 0.3964, 0.3284, 0.4361], ["H", "2i", 0.4999, 0.2725, 0.0953], ["Cd", "2i", 0.3243, 0.9387, 0.4573], ["C", "2i", -0.0018, 0.27, 0.7706], ["C", "2i", 0.027, 0.1921, 0.4416], ["C", "2i", 0.0269, 0.2343, 0.0336], ["C", "2i", 0.0714, 0.6524, 0.0284], ["C", "2i", 0.0871, 0.6312, 0.1615], ["C", "2i", 0.0983, 0.1563, 0.8306], ["C", "2i", 0.1138, 0.1395, 0.9627], ["C", "2i", 0.1929, 0.5079, 0.2285], ["C", "2i", 0.3097, 0.9323, 0.9852], ["C", "2i", 0.3761, 0.3551, 0.5315], ["C", "2i", 0.3965, 0.3784, 0.7872], ["C", "2i", 0.4014, 0.3777, 0.9194], ["C", "2i", 0.4064, 0.829, 0.0644], ["C", "2i", 0.4053, 0.8278, 0.2001], ["C", "2i", 0.4901, 0.2786, 0.7287], ["C", "2i", 0.4965, 0.2752, 0.993], ["O", "2i", 0.3142, 0.9189, 0.2552], ["O", "2i", 0.4949, 0.2731, 0.6006], ["S", "2i", 0.1311, 0.7088, 0.5833], ["Cl", "2i", 0.44, 0.8855, 0.6659]], "relaxed_in": "r²SCAN+rVV10", "starting_structure": "a measured one from the Crystallography Open Database", "slab": {"atoms": 228, "thickness_A": 18.3, "surface_cell": {"a": 9.14, "b": 15.22, "gamma": 74.1}}}, "values": {"surface_energy_J_per_m2": 0.18, "ionisation_energy_eV": 5.63, "electron_affinity_eV": 3.7, "ionisation_energy_hse06_eV": 6.01, "electron_affinity_hse06_eV": 3.41, "gap_at_face_eV": 1.93, "tensile_surface_stress_averaged_over_directions_N_per_m": 0.1, "outer_atoms_move_out_from_slab_middle_A": {"H": 0.21}}, "ground_state": {"method": "r²SCAN+rVV10", "program": "dft", "energy_above_hull_meV_per_atom": 221, "magnetic_order": "none"}, "notes_on_the_results": {"notes": ["Relaxing moves S atoms by up to 1.4 Å, so the values are of a face that has rearranged, and may no longer end as it was cut.", "The remaining notes are on the crystal's structure and ground state.", "Its volume ends 6% smaller and its cell's b ends 6% shorter than in the measured structure from which it began. The calculation leaves out thermal and zero-point expansion."]}, "run_times": {"this_property": ["The learned potential PET-OMat, first guess at the structure, which DFT may not use (76 atoms): 61 s on 4 vCPUs (AMD EPYC).", "The learned potential PET-OMat, screening and relaxations of candidate slabs, 6 runs: from 9 s (at most 128 atoms) to 35 min (at most 200 atoms, 11 faces) on 16 vCPUs (AMD EPYC), summing to 61 min.", "r²SCAN+rVV10 relaxation in a fixed cell, 6 runs (4 k-points, cell with vacuum): from 82 s (152 atoms, 9 steps) to 3.7 min (228 atoms, 13 steps) on 16 vCPUs (AMD EPYC), summing to 14 min.", "r²SCAN+rVV10 single point, 11 runs: from 16 s (76 atoms, 18 k-points) to 77 s (228 atoms, 6 k-points, cell with vacuum) on 16 vCPUs, summing to 7.4 min.", "r²SCAN+rVV10 single point with band energies, 5 runs: from 12 s (76 atoms, 12 k-points, bands at 1 k-point) to 2.4 min (228 atoms, 6 k-points, bands at 14 k-points, cell with vacuum) on 16 vCPUs (AMD EPYC), summing to 6.4 min.", "HSE06 single point with band energies (76 atoms, 12 k-points, bands at 3 k-points): 31 s on 32 vCPUs (AMD EPYC).", "HSE06 single point, 2 runs (152 atoms, cell with vacuum): 1.7 min (2 k-points) and 2.5 min (4 k-points) on 16 vCPUs (AMD EPYC).", "Together these used 25 vCPU-hours.", "These runs were for 3 cuts of its faces together."]}}